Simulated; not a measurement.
{"formula": "C14H8N2O8", "space_group": "P-1", "property": "band gap", "method": {"name": "HSE06, without phonons or spin–orbit coupling, but for the values that name the coupling", "program": "dft", "known_error": ""}, "notes": ["Coordinates of k are in the reciprocal axes of the conventional cell."], "values": {"band_gap_eV": 3.53, "gap_type": "indirect", "valence_top_at": "zone-boundary point k = (0.5, 0, −0.5)", "conduction_bottom_at": "zone-boundary point k = (−0.5, 0.5, 0.5)", "least_direct_gap_eV": 3.57, "least_direct_gap_at": "zone-boundary point k = (0.5, −0.5, 0)", "band_gap_with_spin_orbit_eV": 3.53}, "structure": {"cell": {"a": 5.089, "b": 5.082, "c": 12.203, "alpha": 90.08, "beta": 98.58, "gamma": 96.98}, "sites": [["C", "2i", 0.0185, 0.1015, 0.3982], ["C", "2i", 0.0792, 0.1665, 0.2853], ["C", "2i", 0.1523, 0.7882, 0.5414], ["C", "2i", 0.1649, 0.8974, 0.4378], ["C", "2i", 0.1913, 0.7929, 0.0816], ["C", "2i", 0.3231, 0.8287, 0.3511], ["C", "2i", 0.3698, 0.9912, 0.1612], ["H", "2i", 0.2112, 0.5232, 0.9734], ["H", "2i", 0.2676, 0.6309, 0.5727], ["H", "2i", 0.375, 0.1868, 0.1241], ["H", "2i", 0.4279, 0.0636, 0.8248], ["O", "2i", 0.0125, 0.6751, 0.7787], ["O", "2i", 0.0515, 0.2453, 0.9207], ["O", "2i", 0.3271, 0.6717, 0.0188], ["O", "2i", 0.4724, 0.6599, 0.3519], ["N", "2i", 0.2684, 1.0024, 0.2649]], "relaxed_in": "r²SCAN+rVV10", "starting_structure": "a measured one from the Crystallography Open Database"}, "ground_state": {"method": "r²SCAN+rVV10", "program": "dft", "energy_above_hull_meV_per_atom": 184, "band_gap_eV": 2.57, "magnetic_order": "none"}, "notes_on_the_results": {"notes": ["Spin–orbit coupling doesn't change the gap in r²SCAN on this structure, and so is taken not to change HSE06's.", "The remaining notes are on the crystal's structure and ground state.", "Its volume ends 6% smaller than in the measured structure from which it began. The calculation leaves out thermal and zero-point expansion."]}, "run_times": {"this_property": ["HSE06 single point with band energies (32 atoms, 36 k-points, bands at 4 k-points): 29 s on 16 vCPUs (Intel Xeon).", "r²SCAN single point, 2 runs (32 atoms): 7 s (32 k-points) and 12 s (144 k-points) on 16 vCPUs (Intel Xeon).", "r²SCAN single point with band energies, 2 runs (32 atoms, 32 k-points): 10 s (bands at 36 k-points) and 11 s (bands at 130 k-points) on 16 vCPUs (Intel Xeon).", "r²SCAN+SOC single point with band energies (32 atoms, 32 k-points, with a search for the band edges over many further k-points): 19 s on 16 vCPUs (Intel Xeon).", "Together these used 23 vCPU-minutes.", "Of these, the runs added for a study of the band edges with spin–orbit coupling (methods run: r²SCAN, r²SCAN+SOC) used 16 vCPU-minutes.", "A calculation may also rest on runs that weren't added for it."]}}